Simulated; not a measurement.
{"formula": "RaTi(BO3)2", "space_group": "R-3m", "property": "electric field gradients and quadrupole couplings", "method": {"name": "r²SCAN", "program": "dft", "known_error": "In our tests on 74 crystals, 83 quadrupole couplings of various elements lay typically 10% from the measured ones, and within 25% four times in five, though small ones can be far off."}, "notes": ["The gradients are for atoms at rest. Vzz is the tensor's principal value of largest size. A coupling is the size of eQVzz/h, for the isotope's tabulated quadrupole moment Q (Stone, IAEA, INDC(NDS)-0833, 2021).", "We haven't compared a gradient at Ra with measurement, so the known error doesn't cover it.", "The values leave out spin–orbit coupling.", "The remaining notes are on the crystal's structure and ground state.", "Nearly all the compounds of Ra from which the hull is built are copies of like elements' compounds, so a missing competing phase is likelier than usual.", "The gap in r²SCAN is typically 20 to 30% too narrow, by our tests."], "caution": "Some of these results are doubtful; see the notes after them.", "values": {"sites": {"Ra": {"Vzz_1e21_V_per_m2": 16.7, "asymmetry": 0.0}, "Ti": {"Vzz_1e21_V_per_m2": 1.16, "asymmetry": 0.0, "isotope": "49Ti", "quadrupole_coupling_size_MHz": 6.91, "highest_NQR_line_MHz": 1.48}, "B": {"Vzz_1e21_V_per_m2": 2.69, "asymmetry": 0.0, "Vzz_axis": "along c", "isotope": "11B", "quadrupole_coupling_size_MHz": 2.64, "highest_NQR_line_MHz": 1.32}, "O": {"Vzz_1e21_V_per_m2": -6.04, "asymmetry": 0.92, "isotope": "17O", "quadrupole_coupling_size_MHz": 3.74, "highest_NQR_line_MHz": 1.0}}}, "structure": {"cell": {"a": 5.093, "c": 16.492}, "sites": [["Ra", "3a", 0, 0, 0], ["Ti", "3b", 0, 0, 0.5], ["B", "6c", 0, 0, 0.2336], ["O", "18h", 0.1552, 0.8448, 0.2366]], "relaxed_in": "r²SCAN", "starting_structure": "a guess, made by putting other elements into another crystal's structure, with its cell estimated from like compounds, by learned potentials and a fit to DFT's volumes"}, "ground_state": {"method": "r²SCAN", "program": "dft", "energy_above_hull_meV_per_atom": 0, "magnetic_order": "none"}, "notes_on_the_results": {"notes": ["By Löwdin's projections, B's p orbital along the axis of Vzz holds 0.52 electrons, and the two across it 0.64 each on average. These counts move charge from anions to cations, so they compare only between sites with like neighbours, and to about 0.03 electron. In our tests an imbalance of under 0.2 electron followed the gradient poorly.", "Where the asymmetry is near 1, Vzz's sign and axis say little.", "The remaining notes are on the crystal's structure and ground state.", "The crystal's relaxation began in space group R-3 with 10 atoms in the primitive cell, and ended within 0.03 Å of the higher symmetry of space group R-3m."]}, "run_times": {"this_property": ["r²SCAN single point with electric field gradients (10 atoms, 320 k-points): 21 s on 4 vCPUs (Intel Xeon).", "r²SCAN single point (10 atoms, 320 k-points): 22 s on 4 vCPUs (AMD EPYC).", "Together these used 2.9 vCPU-minutes."]}}